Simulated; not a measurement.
{"material": "LiInSn", "space_group": "F-43m (216)", "method": "Plane-wave PAW DFT in our DFT code, on a perfect, fully ordered crystal, which may really be disordered, or stable only at another pressure or temperature. The main method, r²SCAN, relaxed it at 0 K within its space group, and searched its primitive cell for a lower electronic or magnetic state. Its Fermi surface is in r²SCAN, PBEsol, LAK (the meta-GGA of Lebeda, Aschebrock and Kümmel), HSE06 and r²SCAN with spin–orbit coupling, all from that structure and any moments, with no further search. Spin–orbit coupling is left out unless it's named. The interpolated bands were cut into sheets at a row of energies, for a thermal mean at 295 K, and Chambers's formula was summed over the electrons' semiclassical orbits on them, without magnetic breakdown. Except in any section on phonons, the scattering isn't calculated. Every state is assumed to have either the same mean free path λ or the same relaxation time, whose size then cancels from the weak-field Hall coefficient.", "definitions": "The Hall tensor R is that of E = (R B) × J, and is negative for electrons. Its mean is a third of its trace. The Hall density is 1/|eR|, from that mean, and counts the carriers only for a single round pocket. ρλ is the resistivity times an equal path, and its mean is that of the mean conductivity. The Hall mobility is the size of the mean R over the mean resistivity, so in an anisotropic metal it mixes directions. It's left out where the anisotropy is extreme, or puts it above the mobility for every choice of axes. The ballistic conductance is per area of the named plane. x lies along a, y in the plane of a and b, and z at right angles to both.", "tests": "Our tests, as shares of a Hall tensor's largest component (or of 0.5e-10 m³/C, if that is more), for assumed scattering: in the main method, finer meshes and sheets moved about 4,000 metals' tensors at 0 K by a median 0.3%, about one in 100 by over 10%, and the worst by 56%. Our own sum over the triangles stands in for the orbits where the usual sheets failed, where ρλ differs over tenfold between directions, or where the tensors at 0 and 295 K lie very far apart. In PBEsol, VASP with BoltzTraP2 repeated 131 cells of up to 8 atoms within a median 2.5% for equal paths and 5% for equal times, though a tenth were over about 20% off, and the worst 73%. The finer settings moved the mean transverse magnetoresistance at 100 T nm by a median 0.3% of itself and up to 20%, where it's over 0.001%. HSE06's k-mesh is twice as coarse as the others', and neither it nor the phonons' meshes were tested.", "lab_check": "Our Hall coefficients missed their lab check, which was fixed beforehand for equal paths. In 15 nonmagnetic compounds at room temperature, two of them silicides and none an aluminide, the main method's differed from the measured ones by a median 59%, with one sign wrong, and 5 of 14 elements' signs were wrong too. For equal times the compounds' differed by 57%, with no sign wrong. With the phonons' own scattering they differed by 39%, with no sign wrong, in the 14 that gave a value. Most of the measurements are of films or were read off figures, and three doubtful ones were left out. Other studies of three of our worst misses, which we looked for only afterwards, differ from those used by up to tenfold and lie nearer to ours, so these figures may overstate our errors up to twofold.", "doubts": ["Some of these results are doubtful; see the notes after them."], "with_the_phonons'_scattering": {"method": "The linearised Boltzmann equation was solved at 295 K, at each functional's own 0 K lattice and without spin–orbit coupling, with harmonic phonons and their couplings from density-functional perturbation theory. It leaves out thermal expansion, anharmonicity, defects and all other scattering. The mean free path is ρλ over the resistivity, averaged over three axes.", "doubts": ["Some of these results are doubtful; see the notes after them."], "by_method": {"r²SCAN": {"Hall_coefficient_1e-10_m3_C": -216.0, "resistivity_uohm_cm": 46.6, "mean_free_path_nm": 44.1, "Hall_mobility_cm2_V_s": 460.0, "cell_lengths_A": [6.713, 6.713, 6.713]}, "PBEsol": {"Hall_coefficient_1e-10_m3_C": -61.3, "resistivity_uohm_cm": 21.2, "mean_free_path_nm": 41.8, "Hall_mobility_cm2_V_s": 290.0, "cell_lengths_A": [6.673, 6.673, 6.673]}, "RPBE": {"Hall_coefficient_1e-10_m3_C": -58.6, "resistivity_uohm_cm": 20.2, "mean_free_path_nm": 35.8, "Hall_mobility_cm2_V_s": 290.0, "cell_lengths_A": [6.875, 6.875, 6.875]}}, "the_resistivity's_lab_check": "This method missed its lab check. At room temperature the main method differed from the measured phonon-limited resistivities of 10 compounds by a factor of 1.6 on average (7 too low). Studies of one compound can differ by 70%. It differed from 16 less certain values, most of which include defects' resistance, by a factor of 1.9 on average (15 too low).", "notes_on_the_results": {"doubts": ["In r²SCAN the resistivity hadn't converged with the scattering's mesh."]}}, "Hall_coefficient_at_295_K_for_assumed_scattering_1e-10_m3_C": {"r²SCAN": {"equal_mean_free_paths": -49.0, "equal_relaxation_times": -141.0}, "PBEsol": {"equal_mean_free_paths": -13.9, "equal_relaxation_times": -39.5}, "LAK": {"equal_mean_free_paths": -190.0, "equal_relaxation_times": -327.0}, "HSE06": {"equal_mean_free_paths": -210.0, "equal_relaxation_times": -509.0}, "r²SCAN with spin–orbit coupling": {"equal_mean_free_paths": -159.0, "equal_relaxation_times": -227.0}}, "its_mean_for_equal_paths": {"sign": "All 5 methods with a value have it negative, though they share that assumption.", "range_across_methods_1e-10_m3_C": 196.0, "as_percent_of_their_mean_size": 160.0}, "from_that_mean": {"r²SCAN": {"sign": "as of electrons", "Hall_density_1e22_per_cm3": 0.127, "Hall_density_per_atom": 0.0321, "Hall_mobility_for_each_nm_of_path_cm2_V_s": 2.38}, "PBEsol": {"sign": "as of electrons", "Hall_density_1e22_per_cm3": 0.448, "Hall_density_per_atom": 0.113, "Hall_mobility_for_each_nm_of_path_cm2_V_s": 1.7}, "LAK": {"sign": "as of electrons", "Hall_density_1e22_per_cm3": 0.0328, "Hall_density_per_atom": 0.00827, "Hall_mobility_for_each_nm_of_path_cm2_V_s": 3.12}, "HSE06": {"sign": "as of electrons", "Hall_density_1e22_per_cm3": 0.0297, "Hall_density_per_atom": 0.00749, "Hall_mobility_for_each_nm_of_path_cm2_V_s": 4.14}, "r²SCAN with spin–orbit coupling": {"sign": "as of electrons", "Hall_density_1e22_per_cm3": 0.0393, "Hall_density_per_atom": 0.0099, "Hall_mobility_for_each_nm_of_path_cm2_V_s": 8.19}}, "by_band_in_r²SCAN_for_equal_paths": {"about": "The bands near the Fermi level, upwards in energy, but for those with next to no part. Two that a screw axis sticks together on a face of the zone count as one.", "bands": [{"percent_of_the_conductivity": 0.0, "part_of_the_mean_Hall_coefficient_1e-10_m3_C": 0.031}, {"percent_of_the_conductivity": 7.1, "part_of_the_mean_Hall_coefficient_1e-10_m3_C": 41.3}, {"percent_of_the_conductivity": 42.4, "part_of_the_mean_Hall_coefficient_1e-10_m3_C": 156.0}, {"percent_of_the_conductivity": 50.5, "part_of_the_mean_Hall_coefficient_1e-10_m3_C": -246.0}]}, "magnetoresistance": {"about": "The rise of the resistivity in a field, in % and to no finer than 0.001, for equal paths. It depends only on the field times the path. A mean is over fields and currents along x, y and z. These values have no lab check.", "transverse_mean": {"r²SCAN": {"100 T nm": 9.5, "1000 T nm": 370.0}, "PBEsol": {"100 T nm": 4.9, "1000 T nm": 200.0}, "LAK": {"100 T nm": 16.0, "1000 T nm": 570.0}, "HSE06": {"100 T nm": 15.0, "1000 T nm": 540.0}, "r²SCAN with spin–orbit coupling": {"100 T nm": 5.6, "1000 T nm": 260.0}}, "longitudinal_mean": {"r²SCAN": {"100 T nm": 7.9, "1000 T nm": 150.0}, "PBEsol": {"100 T nm": 4.3, "1000 T nm": 110.0}, "LAK": {"100 T nm": 13.0, "1000 T nm": 170.0}, "HSE06": {"100 T nm": 12.0, "1000 T nm": 170.0}, "r²SCAN with spin–orbit coupling": {"100 T nm": 4.5, "1000 T nm": 96.0}}}, "Fermi_surface": {"r²SCAN": {"rho_lambda_1e-16_ohm_m2": 206.0, "mean_speed_1e5_m_s": 5.87, "ballistic_conductance_1e15_S_m2": {"(001)": 0.0375, "(110)": 0.0364, "(111)": 0.035}}, "PBEsol": {"rho_lambda_1e-16_ohm_m2": 81.9, "mean_speed_1e5_m_s": 7.92, "ballistic_conductance_1e15_S_m2": {"(001)": 0.0951, "(110)": 0.0909, "(111)": 0.0881}}, "LAK": {"rho_lambda_1e-16_ohm_m2": 610.0, "mean_speed_1e5_m_s": 4.52, "ballistic_conductance_1e15_S_m2": {"(001)": 0.0126, "(110)": 0.0123, "(111)": 0.0118}}, "HSE06": {"rho_lambda_1e-16_ohm_m2": 507.0, "mean_speed_1e5_m_s": 4.8, "ballistic_conductance_1e15_S_m2": {"(001)": 0.0152, "(110)": 0.0148, "(111)": 0.0142}}, "r²SCAN with spin–orbit coupling": {"rho_lambda_1e-16_ohm_m2": 194.0, "mean_speed_1e5_m_s": 6.44, "ballistic_conductance_1e15_S_m2": {"(001)": 0.0384, "(110)": 0.039, "(111)": 0.0383}}}, "at_0_K": {"Hall_coefficient_1e-10_m3_C": {"r²SCAN": {"equal_mean_free_paths": -40.9, "equal_relaxation_times": -154.0}, "PBEsol": {"equal_mean_free_paths": -13.6, "equal_relaxation_times": -40.1}, "LAK": {"equal_mean_free_paths": -97.2, "equal_relaxation_times": -459.0}, "HSE06": {"equal_mean_free_paths": -106.0, "equal_relaxation_times": -900.0}, "r²SCAN with spin–orbit coupling": {"equal_mean_free_paths": -171.0, "equal_relaxation_times": -250.0}}, "largest_change_of_a_component_with_finer_meshes_and_sheets_in_r²SCAN": {"equal_mean_free_paths": {"1e-10_m3_C": 0.026, "percent_of_the_largest_component": 0.1}, "equal_relaxation_times": {"1e-10_m3_C": 0.43, "percent_of_the_largest_component": 0.3}}}, "copper_calculated_likewise": {"Hall_coefficient_at_295_K_1e-10_m3_C": {"with_the_phonons'_scattering": {"r²SCAN": -0.399, "PBEsol": -0.389, "RPBE": -0.477}, "equal_mean_free_paths": {"r²SCAN": -0.357, "PBEsol": -0.358, "LAK": -0.35, "HSE06": -0.375}, "equal_relaxation_times": {"r²SCAN": -0.452, "PBEsol": -0.453, "LAK": -0.444, "HSE06": -0.472}}, "transverse_magnetoresistance_at_100_T_nm_percent": {"r²SCAN": 0.027, "PBEsol": 0.027, "LAK": 0.027, "HSE06": 0.028}}, "structure_in_r²SCAN": {"conventional_cell": {"lengths_A": [6.713, 6.713, 6.713], "angles_deg": [90.0, 90.0, 90.0]}, "primitive_vectors_A": [[0.0, 3.3565, 3.3565], [3.3565, 0.0, 3.3565], [3.3565, 3.3565, 0.0]], "fractional_sites": [["Li", 0.0, 0.0, 0.0], ["In", 0.25, 0.25, 0.25], ["Sn", 0.5, 0.5, 0.5]]}, "notes_on_the_results": {"doubts": ["In r²SCAN, LAK, HSE06 and r²SCAN with spin–orbit coupling its Fermi surface is small, so a slight shift of its bands or slight doping could change these values greatly.", "In r²SCAN its bands' parts of the mean Hall coefficient for equal paths nearly cancel, so unequal scattering could change even its sign."]}, "run_times": ["r²SCAN relaxation of the crystal, with a search for lower electronic states, in our DFT code (3 atoms): 31 s on 32 vCPUs (AMD EPYC 9755).", "r²SCAN Fermi sheets at 295 K, with their orbits in a magnetic field, in our DFT code (3 atoms): 175 s on 16 vCPUs (Intel Xeon).", "r²SCAN Fermi sheets at 0 K, with their orbits in a magnetic field, in our DFT code, 2 runs (3 atoms): 28 to 36 s each on 16 vCPUs (Intel Xeon).", "PBEsol Fermi sheets at 295 K, with their orbits in a magnetic field, in our DFT code (3 atoms): 71 s on 16 vCPUs (AMD EPYC).", "PBEsol Fermi sheets at 0 K, with their orbits in a magnetic field, in our DFT code (3 atoms): 14 s on 16 vCPUs (Intel Xeon).", "LAK Fermi sheets at 295 K, with their orbits in a magnetic field, in our DFT code (3 atoms): 64 s on 16 vCPUs (AMD EPYC).", "LAK Fermi sheets at 0 K, with their orbits in a magnetic field, in our DFT code (3 atoms): 32 s on 16 vCPUs (Intel Xeon).", "HSE06 Fermi sheets at 295 K, with their orbits in a magnetic field, in our DFT code (3 atoms): 76 s on 16 vCPUs (AMD EPYC).", "HSE06 Fermi sheets at 0 K, with their orbits in a magnetic field, in our DFT code (3 atoms): 24 s on 16 vCPUs (Intel Xeon).", "r²SCAN with spin–orbit coupling Fermi sheets at 295 K, with their orbits in a magnetic field, in our DFT code (3 atoms): 31 s on 16 vCPUs (AMD EPYC).", "r²SCAN with spin–orbit coupling Fermi sheets at 0 K, with their orbits in a magnetic field, in our DFT code (3 atoms): 47 s on 16 vCPUs (Intel Xeon).", "r²SCAN phonons and their Hall coefficient, in our DFT code (3 atoms): 2,334 s on 32 vCPUs (AMD EPYC 9755).", "PBEsol relaxation of the crystal, with a search for lower electronic states, in our DFT code (3 atoms): 42 s on 32 vCPUs (Intel Xeon).", "PBEsol phonons and their Hall coefficient, in our DFT code (3 atoms): 531 s on 32 vCPUs (Intel Xeon).", "RPBE relaxation of the crystal, with a search for lower electronic states, in our DFT code (3 atoms): 14 s on 32 vCPUs (AMD EPYC).", "RPBE phonons and their Hall coefficient, in our DFT code (3 atoms): 417 s on 32 vCPUs (AMD EPYC)."]}